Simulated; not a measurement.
{"formula": "VCl3", "space_group": "P-1", "property": "band gap and magnetic moments under pressure", "method": {"name": "r²SCAN+U+rVV10 (U = 1 eV on V), from cells of slightly less and more volume with the shape and atoms relaxed, at 0 K", "program": "dft", "known_error": "In our tests of r²SCAN on nine mostly stiff crystals without moments, the gap's dE/d ln V was on average 1.0 eV from the measured one and its dE/dP 7 meV per GPa, though a soft crystal's error per GPa can be many times that, and those tests say nothing of a magnet's slopes."}, "notes": ["Its molecules, chains or layers are only weakly bound to one another, so the modulus, and any slope per GPa, is rough.", "The remaining notes are on the crystal's structure and ground state.", "In our tests on five chlorides and bromides, the gap in r²SCAN with a U was up to 1.5 eV too narrow.", "r²SCAN+U+rVV10 can choose the wrong magnetic order, or give one to a crystal that really has none.", "With a U, an order of the d orbitals can distort a crystal far more than it really does."], "caution": "Some of these results are doubtful; see the notes after them.", "values": {"gap_slope_with_pressure_meV_per_GPa": -55.1, "gap_slope_with_log_volume_eV": 1.01, "least_direct_gap_slope_with_log_volume_eV": 0.75, "log_moment_slope_with_log_volume": 0.07, "hydrostatic_bulk_modulus_GPa": 18.2}, "structure": {"cell": {"a": 6.045, "b": 6.046, "c": 6.729, "alpha": 64.07, "beta": 63.37, "gamma": 61.17}, "sites": [["V", "2i", 0.1708, 0.171, 0.0005], ["Cl", "2i", 0.0661, 0.4189, 0.2364], ["Cl", "2i", 0.2229, 0.9326, 0.7671], ["Cl", "2i", 0.4251, 0.7763, 0.2366]], "relaxed_in": "r²SCAN+U+rVV10 (U = 1 eV on V)", "starting_structure": "a measured one from the Crystallography Open Database"}, "ground_state": {"method": "r²SCAN+U+rVV10", "program": "dft", "energy_above_hull_meV_per_atom": 0, "band_gap_eV": 1.45, "magnetic_order": "antiferromagnetic"}, "notes_on_the_results": {"notes": ["With 2% less and more volume (steps of 0.02 in ln V), and the shape and atoms relaxed, in the same magnetic order, the pressure changes by +0.40 and −0.33 GPa, which is a bulk modulus of 18.2 GPa. Each 1% of volume changes a by 0.19%, b by 0.19% and c by 0.51%, and the angles too.", "The r²SCAN+U+rVV10 gap changes by −22 meV when squeezed and by +19 meV when stretched, so dE/d ln V is 1.01 eV and dE/dP is −55.1 meV per GPa.", "The least direct gap changes by −17 meV when squeezed and by +14 meV when stretched, so its dE/d ln V is 0.75 eV and its dE/dP is −41.2 meV per GPa.", "The integral of the spin density's size, which is 0.55 μB per atom, changes by −0.14% when squeezed and by +0.14% when stretched, so d ln m/d ln V is 0.07.", "A slope of under 1 eV in the volume is within the method's error, so even its sign is unsure.", "The remaining notes are on the crystal's structure and ground state.", "The crystal's relaxation began in space group R-3 with 8 atoms in the primitive cell, and didn't keep that symmetry."]}, "run_times": {"this_property": ["r²SCAN+U+rVV10 relaxation in a fixed cell, 11 runs (16 atoms, 108 k-points, spin-polarised): from 30 s (2 steps) to 96 s (5 steps) on 16 vCPUs (AMD EPYC), summing to 11 min.", "r²SCAN+U+rVV10 single point with band energies, 3 runs (16 atoms, 108 k-points, spin-polarised): from 27 s to 35 s (both of those: bands at 95 k-points) on 16 vCPUs (AMD EPYC), summing to 92 s.", "Together these used 3.2 vCPU-hours."]}}